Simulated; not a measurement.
{"formula": "BiGaO3", "space_group": "R-3", "property": "band gap under pressure", "method": {"name": "r²SCAN+rVV10, from cells of slightly less and more volume with the shape and atoms relaxed, at 0 K", "program": "dft", "known_error": "In our tests of r²SCAN on nine mostly stiff crystals without moments, the gap's dE/d ln V was on average 1.0 eV from the measured one and its dE/dP 7 meV per GPa, though a soft crystal's error per GPa can be many times that."}, "notes": ["Its molecules, chains or layers are only weakly bound to one another, so the modulus, and any slope per GPa, is rough.", "The slopes leave out spin–orbit coupling, which can change them.", "The remaining notes are on the crystal's structure and ground state.", "Without spin–orbit coupling, a wide gap in r²SCAN+rVV10 of an oxide of Bi is typically within about 10% of the measured edge of absorption.", "With spin–orbit coupling a gap in r²SCAN+rVV10 is usually too narrow, so it needn't be nearer the real one than the gap without."], "caution": "The crystal's structure or ground state is in some doubt; see the notes after the results.", "structure": {"cell": {"a": 5.131, "c": 19.093}, "sites": [["Bi", "6c", 0, 0, 0.108], ["Ga", "6c", 0, 0, 0.3339], ["O", "18f", 0.0008, 0.3606, 0.943]], "relaxed_in": "r²SCAN+rVV10", "starting_structure": "a calculated one from the Open Quantum Materials Database"}, "values": {"gap_slope_with_pressure_meV_per_GPa": -68.8, "gap_slope_with_log_volume_eV": 1.85, "least_direct_gap_slope_with_log_volume_eV": 1.5, "hydrostatic_bulk_modulus_GPa": 26.8}, "ground_state": {"method": "r²SCAN+rVV10", "program": "dft", "energy_above_hull_meV_per_atom": 75, "band_gap_eV": 3.37, "band_gap_with_spin_orbit_eV": 3.25, "magnetic_order": "none"}, "notes_on_the_results": {"notes": ["With 2% less and more volume (steps of 0.02 in ln V), and the shape and atoms relaxed, the pressure changes by +0.61 and −0.46 GPa, which is a bulk modulus of 26.8 GPa. Each 1% of volume changes a by −0.01% and c by 1.02%.", "The r²SCAN+rVV10 gap changes by −36 meV when squeezed and by +38 meV when stretched, so dE/d ln V is 1.85 eV and dE/dP is −68.8 meV per GPa.", "The least direct gap changes by −29 meV when squeezed and by +31 meV when stretched, so its dE/d ln V is 1.50 eV and its dE/dP is −56.0 meV per GPa.", "The remaining notes are on the crystal's structure and ground state.", "Another structure of this formula, a measured one (COD 4002370) in space group Pcca, lies 59 meV per atom below the crystal."]}, "run_times": {"this_property": ["r²SCAN+rVV10 relaxation in a fixed cell, 5 runs (10 atoms, 320 k-points): from 7 s (1 step) to 16 s (4 steps) on 16 vCPUs (AMD EPYC), summing to 49 s.", "r²SCAN+rVV10 single point with band energies, 3 runs (10 atoms, 81 k-points, bands at 55 k-points): 7 s each on 4 vCPUs (AMD EPYC), summing to 21 s.", "Together these used 14 vCPU-minutes."]}}